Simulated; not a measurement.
{"formula": "BiCrO3", "space_group": "Pnma", "property": "magnetic ordering temperature, exchange couplings and magnons", "method": {"name": "r²SCAN linear response, with a classical Monte Carlo", "program": "The DFT code and UppASD 6.0.2"}, "notes": ["The spins are turned slightly, with all the electrons free to relax, and the energy is mapped on E = −Σ J e·e over pairs of unit vectors, so a positive J favours parallel spins.", "The magnons are from linear spin-wave theory without anisotropy.", "The response leaves out the U with which the crystal was relaxed.", "The Curie–Weiss temperature is much rougher than an ordering temperature, and can have the wrong sign where couplings compete.", "A coupling's neighbours are the number of such pairs that an atom of its first site has, on average.", "With the same couplings, quantum spins S would have mean-field and Curie–Weiss temperatures (S + 1)/S times as large as these classical ones.", "The values leave out spin–orbit coupling.", "The remaining notes are on the crystal's structure and ground state.", "The measured crystal that matches it was made under high pressure, and may be only metastable at normal pressure.", "In our tests on oxides, the gap in r²SCAN with a U missed measured ones by 0.5 eV on average, and was about as often too wide as too narrow.", "With spin–orbit coupling a gap in r²SCAN+U is usually too narrow, so it needn't be nearer the real one than the gap without.", "r²SCAN+U can choose the wrong magnetic order, or give one to a crystal that really has none."], "structure": {"cell": {"a": 5.574, "b": 7.741, "c": 5.405}, "sites": [["Bi", "4c", 0.0479, 0.25, 0.4921], ["Cr", "4a", 0, 0, 0], ["O", "4c", 0.4762, 0.25, 0.5879], ["O", "8d", 0.2034, 0.5426, 0.7002]], "relaxed_in": "r²SCAN+U (U = 1 eV on Cr)", "starting_structure": "a measured one from the Crystallography Open Database"}, "values": {"neel_temperature_K": 105, "mean_field_temperature_K": 148, "curie_weiss_temperature_K": -153, "model_keeps_the_order": true, "magnon_bandwidth_meV": 28, "fastest_magnon_speed_km_per_s": 9.9, "slowest_magnon_speed_km_per_s": 7.7, "mean_spins_with_what_they_induce_μB": {"Cr": 2.95}, "chief_couplings": [{"pair": "Cr–Cr", "distance_Å": 3.88, "neighbours": 4, "spins": "opposed", "J_meV": -7.3}, {"pair": "Cr–Cr", "distance_Å": 3.88, "neighbours": 2, "spins": "opposed", "J_meV": -5.02}, {"pair": "Cr–Cr", "distance_Å": 5.48, "neighbours": 4, "spins": "parallel", "J_meV": -0.23}, {"pair": "Cr–Cr", "distance_Å": 5.48, "neighbours": 4, "spins": "parallel", "J_meV": -0.16}, {"pair": "Cr–Cr", "distance_Å": 5.57, "neighbours": 2, "spins": "parallel", "J_meV": -0.41}]}, "measured": ["Measured on CrBiO3 (C2/c): Curie-Weiss temperature -351 K (fitted between 250 and 400 K, from the magnetic susceptibility, on a polycrystal).", "Measured on BiCrO3 (monoclinic, C2/c): Néel temperature 109 K (with weak ferromagnetism).", "Measured on BiCrO3 (perovskite): Néel temperature 110 K.", "Measured on BiCrO3 (monoclinic, C2/c): Néel temperature 110 K."], "ground_state": {"method": "r²SCAN+U", "program": "dft", "energy_above_hull_meV_per_atom": 19, "magnetic_order": "antiferromagnetic"}, "notes_on_the_results": {"notes": ["In this calculation it is an insulator.", "All of one atom's couplings add up to: Cr +38.2 meV. In such a sum each counts as positive where it favours this order. The model fades them out between 7 and 14 Å, and each sum is of the faded ones, though the chief couplings are given whole. In the model, parallel spins lie 39 meV per spin above this order, with the structure held.", "In the model this order is stable against every small turn, so no spiral, canting or other order lies lower.", "The response is on a k-mesh of 96 points, with a smearing of 0.05 eV.", "For Cr, Mn, Fe and Ni, r²SCAN's couplings are usually too strong (judging by Alaei et al., arXiv:2504.15764). Classical spins order too low, which partly hides that in the temperature."]}, "run_times": {"this_property": ["r²SCAN single point (20 atoms, 72 k-points, spin-polarised, light settings): 16 s on 16 vCPUs (Intel Xeon).", "r²SCAN single point with exchange couplings (20 atoms, 96 k-points, spin-polarised): 7.3 min on 16 vCPUs (Intel Xeon).", "UppASD, classical Heisenberg Monte Carlo temperature scan with the model's ground state and spin waves (4 spins and 396 couplings per cell, supercells of some thousands of spins): 1.9 min on 2 vCPUs (AMD EPYC).", "Together these used 2.1 vCPU-hours."]}}